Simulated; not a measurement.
{"formula": "Y3CoGa3Si2", "space_group": "P-62m", "property": "magnetic moments under pressure", "method": {"name": "r²SCAN, from cells of slightly less and more volume with the shape and atoms relaxed, at 0 K", "program": "dft", "known_error": "In our tests of r²SCAN on three strongly magnetic metals, the net moment's fall with pressure was within 12% of the measured one in two of them, but three times too small in YFe₂, and in 29 crystals whose d ln m/d ln V was 1 or more, another meta-GGA found no magnetic order in half, and typically differed by a factor of two in the rest."}, "notes": ["The remaining notes are on the crystal's structure and ground state.", "r²SCAN puts the magnetic metals Cr, Fe and Co too low in energy beside many of their compounds, so one that has been made can seem unstable, most of all where that element is among its competing phases."], "caution": "The crystal's structure or ground state is in some doubt; see the notes after the results.", "structure": {"cell": {"a": 6.847, "c": 4.125}, "sites": [["Y", "3f", 0.4016, 0, 0], ["Co", "1a", 0, 0, 0], ["Ga", "3g", 0.7675, 0, 0.5], ["Si", "2d", "1/3", "2/3", 0.5]], "relaxed_in": "r²SCAN", "starting_structure": "a calculated one from the Alexandria database"}, "values": {"log_moment_slope_with_log_volume": 12.9, "hydrostatic_bulk_modulus_GPa": 91.1}, "ground_state": {"method": "r²SCAN", "program": "dft", "energy_above_hull_meV_per_atom": 110, "magnetic_order": "antiferromagnetic"}, "notes_on_the_results": {"notes": ["With 2% less and more volume (steps of 0.02 in ln V), and the shape and atoms relaxed, in the same magnetic order, the pressure changes by +1.90 and −1.74 GPa, which is a bulk modulus of 91.1 GPa. Each 1% of volume changes a by 0.38% and c by 0.25%.", "The integral of the spin density's size, which is 0.10 μB per atom, changes by −29.70% when squeezed and by +21.93% when stretched, so d ln m/d ln V is 12.91.", "The remaining notes are on the crystal's structure and ground state.", "Only some starts reach its moments, and DFT often gives such a metal moments that the real one lacks, so this one's may not be real."]}, "run_times": {"this_property": ["r²SCAN relaxation in a fixed cell, 6 runs (18 atoms, 384 k-points, spin-polarised): from 23 s (1 step) to 42 s (2 steps) on 16 vCPUs, summing to 3.2 min."]}}